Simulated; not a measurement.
{"formula": "Pd5AgZn4", "space_group": "P4/mmm", "property": "optical response and colour of a metal", "method": {"name": "r²SCAN", "program": "dft", "known_error": "In our tests on 21 metals, its reflectance near 633 nm missed the measured one by 4 percentage points in the median, but by 19 to 28 in copper, TiN and AuAl₂, and in an earlier test by 38 in VN."}, "notes": ["The spectrum is that of independent particles, without local fields or spin–orbit coupling. The free electrons' damping isn't calculated, but taken as 0.1 eV. The transitions between bands are smeared by 0.1 eV, and their lifetimes, which would smooth peaks and dips, are left out.", "A reflectance is a flat surface's at normal incidence, and the colour is that of its mirror reflection in daylight. They and ε are means over polarisations. The film is free-standing and has that mean ε, and the sunlight is AM1.5G. The sphere is far smaller than the wavelength, and a value for a range is a mean over photon energy.", "The lowest plasmon is taken as the first energy at which ε₁ rises through zero with an ε₂ under 2, or under 5 if that zero is sharp."], "structure": {"cell": {"a": 2.917, "c": 16.846}, "sites": [["Pd", "1a", 0, 0, 0], ["Pd", "2g", 0, 0, 0.1944], ["Pd", "2g", 0, 0, 0.3843], ["Ag", "1d", 0.5, 0.5, 0.5], ["Zn", "2h", 0.5, 0.5, 0.0975], ["Zn", "2h", 0.5, 0.5, 0.2928]], "relaxed_in": "r²SCAN", "starting_structure": "a calculated one from the Alexandria database"}, "values": {"unscreened_plasma_energy_of_free_electrons_eV": 6.82, "least_unscreened_plasma_energy_over_polarisations_eV": 6.26, "polarisation_of_plasmon_and_onset": "along c", "lowest_plasmon_eV": null, "interband_onset_eV": null, "reflectance_percent": {"450 nm": 50, "550 nm": 57, "633 nm": 64, "650 nm": 65}, "permittivity_at_633_nm": {"ε1": -7.8, "ε2": 13}, "interband_ε2": {"0.5 eV": 28, "0.75 eV": 18, "1 eV": 15, "1.25 eV": 15, "1.5 eV": 15, "2 eV": 12, "3 eV": 9.1, "5 eV": 6.4}, "plasmonic_quality_−ε1/ε2_at_633_nm": 0.6, "colour_CIELAB": {"L*": 81, "a*": 3, "b*": 7, "C*": 8}, "sunlight_absorbed_by_an_opaque_piece_percent": 32, "daylight_through_a_10_nm_film_percent": 34, "width_of_hyperbolic_range_eV": 0.0, "absorption_of_a_small_sphere_in_water_um2_per_um3": {"400 to 700 nm": 24, "700 to 1350 nm": 4.9}, "mean_interband_ε2_from_800_to_2500_nm": 17}, "ground_state": {"method": "r²SCAN", "program": "dft", "energy_above_hull_meV_per_atom": 1, "magnetic_order": "none"}, "notes_on_the_results": {"notes": ["The free electrons' plasma energy is 6.82 eV (6.3 across c and 7.8 along c). The plasmon is given for light polarised along c, where the crystal conducts best. That polarisation's ε₁ first rises through zero at 4.28 eV, but with an ε₂ of 5.8 that is too damped to count as a plasmon. That polarisation has no plasmon up to 24 eV.", "Up to 8 eV, the mean ε₂ of the transitions between bands has a local peak of 6.4 at 5.0 eV. For light polarised along c, the ε₂ of the transitions between bands is already over 1 at 0.3 eV, the lowest energy that is looked at, so no onset is given.", "At 633 nm, by axis, ε is −6.3 + 16i across c and −11 + 7.3i along c. Depending on the polarisation, it reflects 59% across c and 74% along c, a contrast of 15 points.", "The absorption of a small sphere of it in water has no strong, clear peak between 0.5 and 5 eV, but rises to 64 μm² per μm³ by 5 eV. The sphere's plasmon needs ε₁ near −3.5 and a small ε₂.", "From 4.42 eV to 5.11 eV, ε₁ is negative for one polarisation and positive for another, and that is the widest of several such stretches. But to count as hyperbolic it has to be larger in size than ε₂ in both, and no such range is 0.05 eV wide. Within that stretch it comes nearest at 4.92 eV, where ε is 1.3 + 6.7i across c and −1.1 + 5.8i along c."]}, "run_times": {"this_property": ["r²SCAN single point with independent-particle optics (10 atoms, 484 k-points, 242-point k-mesh for the optics, 151 bands, k·p interpolation between the k-points): 1.9 min on 4 vCPUs (AMD EPYC)."]}}